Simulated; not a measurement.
{"property": "adsorption energy", "adsorbate": "Pt(MeCp)Me3", "adsorbate_name": "trimethyl(methylcyclopentadienyl)platinum", "adsorbate_formula": "C9H16Pt", "surface": "bare β-Ga₂O₃(010)", "series": ["Adsorption of Pt(MeCp)Me3 on bare oxides, changing the oxide", "Adsorption of Pt(MeCp)Me3 on β-Ga₂O₃(010), changing how the surface is ended"], "definition": "The energy of the slab with one adsorbate, less those of the relaxed clean slab and the free adsorbate, so that a negative one means binding. It has no zero-point, thermal or spin–orbit term.", "method": "Plane-wave PAW DFT, with a dipole correction and Gaussian smearing of 0.01 eV, extrapolated to none. r²SCAN+rVV10 relaxed the slabs at a cutoff of 570 eV with the Γ point. rev-vdW-DF2, RPBE-D3, HSE06-D3 and ωB97M-V are self-consistent single points on those structures, at 510 eV (570 for ωB97M-V). D3 is the dftd3 library's, with zero damping for RPBE and Becke–Johnson damping for HSE06. The free adsorbate is in a box, at Γ, relaxed from a conformer that the learned potential OrbMol chose. The DFT code's cutoffs are the middle of a smooth edge, and its single points have its search for lower electronic states. The slab's runs have no spin, and that with the adsorbate was tested for a magnetic state.", "slab": "The slab was cut from the bulk crystal, with 6 planes, of which the lowest 2 are held. Its back is bare and relaxed. Its cell has 48 Ga and 72 O, and one adsorbate on one side, which is 0.73 per nm².", "search": "The learned potential PET-MAD with D3 and another learned potential proposed poses from 240 starts and 48 further moves. DFT took a few steps in 14 trials, and went on to relax 3. The search was for the whole molecule, and didn't look for its reactions, whose products may lie much lower. A further search with PET-MAD, from 80 more starts, let the molecule's ligands slip on its metal, and DFT's trials include its best whole poses. Starts were put in contact, so a barrier may lie between the gas and a structure here.", "known_errors": "Against 25 measured energies of small molecules on bare MgO, TiO₂ and ZnO, r²SCAN+rVV10 passed our check. It missed them by 0.12 eV on average (20% of their mean), always binding too strongly, and changes between like cases by 0.08 eV (23%). The other methods' errors in the energies were 9% in rev-vdW-DF2, 17% in RPBE-D3, 24% in HSE06-D3 and 19% in ωB97M-V. None of those adsorbates had Pt, so this case counts as unchecked. In 76 adsorptions of molecules on silicon and, less often, its oxide and nitride, mostly weak ones, the mean differences from our values corrected to CCSD(T) were 8% (0.05 eV) for r²SCAN+rVV10, 10% for rev-vdW-DF2, 12% for ωB97M-V, 15% for RPBE-D3 and 17% for HSE06-D3. In 70 random cases, two searches that were at least as thorough as this one differed by over 0.05 eV in five (by up to 1.2 eV, or about 50%), and in a sixth only one of them found a minimum with the molecule whole. So a lower structure is missed in a few per cent or more. In 25 cases, 1.3 to 2 times the area moved the energy by 0.02 eV on average (1%), and 0.19 at most. In 27 cases on nine crystalline faces, a slab half as thick again moved it by 0.01 eV on average (1%) and 0.08 at most, but on rutile TiO₂(110) the thickness moved it by up to 0.3 eV (12%).", "notes": ["A ligand has slipped or loosened, so that 4 of the molecule's 8 Pt–C bonds are still near a normal length.", "The energies here count from a higher, metastable form."], "doubts": ["Some of these results are doubtful; see the notes after them."], "adsorption_energy_eV": {"r²SCAN+rVV10": -1.72, "rev-vdW-DF2": -1.26, "RPBE-D3": -1.39, "HSE06-D3": -1.67, "ωB97M-V": -1.57}, "agreement": "The 5 functionals agree on the sign. They span 0.46 eV, or 27% of r²SCAN+rVV10's value.", "in_r²SCAN+rVV10": {"geometry": {"about": "A bond here is a distance within 0.4 Å of the sum of two covalent radii, or 0.3 Å with H.", "binding": "1 of its C is bonded to 1 Ga of the surface; its Pt is bonded to 1 O of the surface. Within the adsorbate 3 Pt–C bonds opened.", "bonds_to_the_surface": {"adsorbate C (which had bonds to 2 C, 1 H and 1 Pt) to surface Ga (which had bonds to 3 O)": {"ang": [2.02], "bond_index_ICOBI": [0.63]}, "adsorbate Pt (which had bonds to 8 C) to surface O (which had bonds to 2 Ga)": {"ang": [2.23], "bond_index_ICOBI": [0.21]}}, "height_of_its_lowest_C_over_the_outermost_O_ang": 1.75, "its_most_changed_bonds_free_and_adsorbed_ang": {"Pt–C": [[2.349, 3.956], [2.327, 3.701], [2.332, 3.292], [2.325, 2.821]], "C–C": [[1.428, 1.376], [1.434, 1.482], [1.421, 1.456], [1.413, 1.393]], "C–H": [[1.079, 1.095], [1.09, 1.099], [1.093, 1.101], [1.079, 1.087]]}, "largest_move_in_the_slab_but_for_H_ang": {"Ga": 0.59}, "shortest_distance_to_its_periodic_images_ang": 5.36}, "parts_of_the_energy_eV": {"straining_the_slab": 0.9, "straining_the_adsorbate": 2.78, "between_its_periodic_images_without_the_slab": -0.01, "joining_the_two_in_those_shapes": -5.39}, "rVV10's_term_within_the_whole_eV": -0.72, "bader_charges_e": {"net_on_the_adsorbate's_atoms": 0.27, "at_its_closest_bonds_before_and_after": {"adsorbate C (which had bonds to 2 C, 1 H and 1 Pt)": [-0.12, -0.36], "surface Ga (which had bonds to 3 O)": [1.85, 1.78], "adsorbate Pt (which had bonds to 8 C)": [0.55, 0.65], "surface O (which had bonds to 2 Ga)": [-1.24, -1.27]}}, "dipole_of_the_free_adsorbate_debye": 1.8, "shift_of_the_vacuum_level_on_adsorption_eV": -1.05, "other_relaxed_structures": [{"binding": "1 of its C is bonded to 1 Ga of the surface; its Pt is bonded to 2 O of the surface. Within the adsorbate 4 Pt–C bonds opened.", "closest_bonds": ["adsorbate C (which had bonds to 2 C, 1 H and 1 Pt) to surface Ga (which had bonds to 3 O), 2.00 Å", "adsorbate Pt (which had bonds to 8 C) to surface O (which had bonds to 2 Ga), 2.22 Å"], "energy_from_the_same_zero_eV": -1.69}, {"binding": "Its C is near enough to the surface's Ga for a long or partial bond.", "closest_bonds": ["adsorbate C (which had bonds to 3 H and 1 Pt) to surface Ga (which had bonds to 3 O), 2.47 Å"], "energy_from_the_same_zero_eV": -1.3}], "structure": {"about": "In Å, from the slab's nearest atom, with z along the outward normal.", "cell_ang": [[11.595, 0.0, 0.0], [-2.913, 11.854, 0.0], [0.0, 0.0, 29.0]], "adsorbate": ["Pt 2.12 1.26 2.17", "C -0.72 -0.49 3.77", "C -1.20 -0.87 2.54", "C -2.62 -1.02 2.15", "C -0.07 -1.15 1.66", "C 1.14 -0.92 2.50", "C 0.69 -0.57 3.77", "H -1.33 -0.19 4.62", "H -2.88 -0.42 1.26", "H -3.30 -0.70 2.94", "H -2.85 -2.08 1.97", "H -0.08 -2.12 1.16", "H 2.08 -1.42 2.30", "H 1.31 -0.43 4.64", "C 0.48 2.40 2.50", "H -0.37 1.74 2.36", "H 0.50 3.22 1.77", "H 0.50 2.80 3.51", "C 3.09 3.01 1.85", "H 2.72 3.49 0.93", "H 4.16 2.81 1.87", "H 2.89 3.75 2.62", "C 2.82 1.46 4.07", "H 3.27 0.50 4.35", "H 3.59 2.23 4.13", "H 2.04 1.70 4.79"], "nearest_atoms_of_the_slab": ["Ga 0.00 0.00 0.00", "O 1.55 4.92 -0.08", "O 1.35 -3.15 -0.10", "O -1.32 -3.40 -0.07", "O 1.59 0.93 0.04", "Ga 4.43 3.08 -0.45", "O -4.09 0.89 -0.09", "Ga -2.84 -2.51 -0.40", "O 4.46 4.83 -0.12", "O 4.32 1.19 -0.10", "O -1.42 1.19 -0.18", "O 3.02 2.78 -1.71", "O -4.47 -3.02 -0.07", "Ga 1.52 3.90 -1.59", "Ga 0.21 -2.96 -1.57", "Ga -1.29 3.00 -0.50", "O 0.02 -1.04 -1.57", "O -2.68 -1.16 -1.62", "O -1.35 4.74 -0.08", "Ga -2.89 0.80 -1.53", "Ga 2.95 -2.60 -0.48", "Ga -5.71 0.42 -0.51", "Ga 2.75 0.81 -1.44", "O 0.01 2.90 -1.85", "Ga 1.52 6.65 -0.48", "Ga -1.39 -5.22 -0.48", "Ga 4.44 5.86 -1.59"]}}, "orbital_levels_from_the_vacuum_eV": {"about": "A thin slab's edges differ from a thick crystal's, and may be those of either face. An empty level within 1.2 eV of the vacuum is left out.", "r²SCAN+rVV10": {"clean_slab_over_the_whole_zone": {"highest_filled": -6.41, "lowest_empty": -4.49}, "free_adsorbate": {"highest_filled": -5.28}, "with_the_adsorbate_on_the_mesh": {"highest_filled": -5.37, "lowest_empty": -3.39, "shares_of_those_on_the_adsorbate": [0.0, 0.03]}}, "HSE06": {"clean_slab_over_the_whole_zone": {"highest_filled": -7.19, "lowest_empty": -4.08}, "free_adsorbate": {"highest_filled": -5.83}, "with_the_adsorbate_on_the_mesh": {"highest_filled": -6.13, "lowest_empty": -3.0, "shares_of_those_on_the_adsorbate": [0.92, 0.03]}}}, "notes_on_the_results": {"doubts": ["It counts as whole, but has 4 Pt–C bonds stretched by over 18%, and so has gone part of the way to a reaction."]}, "runs_below": "They are those on the slab with its adsorbate, and any that ran out of memory. The references' had like inputs, and are left out with their warnings. The first steps were stopped after six on purpose, which the DFT code can call a failure.", "run_times": ["relaxations with a learned potential, and not DFT (146 atoms): 27 s on one shared H100.", "search for poses with the learned potential PET-MAD-S 1.6.0 and D3, 2 runs (146 atoms): 1,615 to 2,210 s each on 16 vCPUs (AMD EPYC).", "r²SCAN+rVV10 first steps from several poses in the DFT code, 4 runs (146 atoms): 367 to 450 s each on 8 vCPUs (AMD EPYC).", "r²SCAN+rVV10 relaxation, 3 runs (146 atoms): 129 to 505 s each on 8 vCPUs (AMD EPYC, Intel Xeon).", "r²SCAN+rVV10 single point, 3 runs (146 atoms): 259 to 641 s each on 8 vCPUs (AMD EPYC, Intel Xeon).", "rev-vdW-DF2 and RPBE single points (146 atoms): 99 s on 8 vCPUs (Intel Xeon).", "HSE06 single point (146 atoms): 886 s on 8 vCPUs (Intel Xeon).", "run in the DFT code that needed more memory: 2,407 s on 8 vCPUs (Intel Xeon).", "ωB97M-V single point (146 atoms): 1,030 s on 16 vCPUs (AMD EPYC)."]}